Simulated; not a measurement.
{"formula": "Ag3Ni2PtO6", "space_group": "C2/m", "property": "plasma frequency and Fermi velocity", "method": {"name": "r²SCAN+U (U = 2.4 eV on Ni)", "program": "The DFT code and BoltzTraP2 26.3.1", "known_error": "In our tests on 28 metals, its plasma frequencies missed the measured ones by 13% in the median and were mostly too high, most of all in the magnets Fe and FeSn, at 1.7 and 2.6 times the measured."}, "notes": ["BoltzTraP2 interpolated the bands from 1076 irreducible k-points. The sums over the Fermi surface are at 300 K, without spin–orbit coupling. The plasma frequency is Drude's, unscreened. All electrons are taken to have one mean free path λ, which isn't calculated. Correlations that make electrons heavier are left out.", "These figures depend on the U, and this method can leave a real Mott insulator metallic.", "These are the figures of the magnetic order that is given, and can change much with that order.", "The remaining notes are on the crystal's structure and ground state.", "r²SCAN+U can choose the wrong magnetic order, or give one to a crystal that really has none."], "caution": "The crystal's structure or ground state is in some doubt; see the notes after the results.", "structure": {"cell": {"a": 5.262, "b": 9.103, "c": 6.412, "beta": 105.9}, "sites": [["Ag", "2a", 0, 0, 0], ["Ag", "4g", 0, 0.3372, 0], ["Ni", "4h", 0, 0.1669, 0.5], ["Pt", "2d", 0, 0.5, 0.5], ["O", "4i", 0.1164, 0, 0.336], ["O", "8j", 0.1092, 0.335, 0.3354]], "relaxed_in": "r²SCAN+U (U = 2.4 eV on Ni)", "starting_structure": "a guess, made by putting other elements into another crystal's structure, and relaxing or resizing it with learned potentials"}, "values": {"plasma_frequency_eV": 1.84, "rms_fermi_velocity_1e5_m_per_s": 1.88, "resistivity_times_mean_free_path_1e-16_ohm_m2": 30.2, "lowest_plasma_frequency_eV": 1.61, "highest_plasma_frequency_eV": 2.07, "resistivity_times_mean_free_path_along_best_axis_1e-16_ohm_m2": 24.2, "resistivity_times_mean_free_path_along_worst_axis_1e-16_ohm_m2": 35.6, "spin_polarisation_of_current_percent": 100}, "ground_state": {"method": "r²SCAN+U", "program": "dft", "energy_above_hull_meV_per_atom": 0, "magnetic_order": "ferromagnetic"}, "notes_on_the_results": {"notes": ["The plasma frequency is 2.07 eV at 9° from the normal to the bc plane, 1.80 along b and 1.61 at 9° from c, with a root mean square of 1.84.", "The resistivity times λ is 24.2 × 10⁻¹⁶ Ω m² at 14° from the normal to the bc plane, 33.5 along b and 35.6 at 14° from c, with a harmonic mean of 30.2.", "The mean plasma frequency is 1.84 eV for the majority spin and 0.00 eV for the minority spin, which add in squares. In these sums the two spins have 0.45 and 0.00 states per eV and atom. With one relaxation time, the current's spin polarisation is 100%, in favour of the majority spin.", "The remaining notes are on the crystal's structure and ground state.", "The ground state's Fermi level lies about 0.5 eV below a gap of about 1.3 eV, with 1 hole between them for every 12 atoms.", "The crystal comes out as a metal with its U, which suits insulators: a U favours moments, and an order of charges or orbitals that would open a gap can be missed."]}, "run_times": {"this_property": ["r²SCAN+U single point with band energies, 6 runs (12 atoms, 700 k-points, spin-polarised): from 34 s (bands at 151 k-points) to 53 s (bands at 538 k-points) on 16 vCPUs (AMD EPYC), summing to 4.3 min.", "BoltzTraP2, band interpolation and Boltzmann transport, 3 runs (12 atoms): from 3 s (6 bands, 151 irreducible k-points) to 6 s (7 bands, 1,076 irreducible k-points) on 4 vCPUs (AMD EPYC), summing to 13 s.", "Together these used 69 vCPU-minutes."]}}